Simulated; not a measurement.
{"formula": "Ba2CuAg", "space_group": "R3m", "property": "Bader charges", "method": {"name": "r²SCAN+rVV10, with Bader's analysis of the density", "program": "our DFT code", "known_error": "In our tests on over 100 crystals, our DFT code's and VASP's mean charges of an element differed by 0.01 e in the median, and by about 0.3 e at most, in perchlorates, where our DFT code's match a calculation with all the electrons."}, "notes": ["A Bader charge is not an oxidation state: in a salt it's usually smaller, and in an alloy it also counts how the atoms share the space.", "Our own script averages the atoms' charges, and gives any maximum of the density on a bond between two like atoms of a non-metal or metalloid to those atoms.", "Electrons between the atoms, as in an electride, count as an atom's unless the density has a maximum there."], "values": {"mean_charges_e": {"Ba": 0.78, "Cu": -0.66, "Ag": -0.91}, "mean_basin_volumes_Å3": {"Ba": 47.6, "Cu": 25.5, "Ag": 30.9}}, "structure": {"cell": {"a": 4.61, "c": 24.704}, "sites": [["Ba", "3a", 0, 0, 0], ["Ba", "3a", 0, 0, 0.1694], ["Cu", "3a", 0, 0, 0.4178], ["Ag", "3a", 0, 0, 0.7515]], "relaxed_in": "r²SCAN+rVV10", "starting_structure": "a calculated one from the Alexandria database"}, "ground_state": {"method": "r²SCAN+rVV10", "program": "our DFT code", "energy_above_hull_meV_per_atom": 27, "magnetic_order": "none"}, "run_times": {"this_property": ["Our DFT code, r²SCAN+rVV10 single point with Bader charges (4 atoms, 1,728 k-points): 59 s on 4 vCPUs (Intel Xeon)."]}}